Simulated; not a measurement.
{"material": "amorphous HfTiO₄ on InAs", "family": "amorphous insulators on silicon, germanium and other cubic channels", "design": {"channel": "InAs", "host": "Ti", "guest": "Hf", "share": 0.5, "nitrogen": 0}, "what": "one periodic stack of amorphous HfTiO₄ and InAs(001), with two interfaces", "formula": "Hf25In48Ti25As40O112", "method": "A stack is periodic, with two abrupt interfaces on InAs(001), and has no native oxide, interlayer, hydrogen or fixed charge. Both of the channel's faces end in In. The insulator has just enough extra anions to take the electrons of the faces' cut bonds. The insulator was melted and quenched between the faces by the learned potential PET-MAD, with every mass set to 25 u, under restraints that keep the channel whole, its back bonds free of anions, the anions apart and the film unpolarised. Then r²SCAN relaxed it for up to about eight steps at one k-point, with the channel's inner planes held, and lined up the two sides by the potentials at their atoms. The insulator's edges are medians over 6 cells of the glass alone, which PET-MAD quenched and r²SCAN relaxed. They are from PBE0 with 1/ε∞ of exact exchange, in one snapshot of PET-MAD's zero-point and 300 K vibrations. The channel's edges are HSE06's at r²SCAN's lattice, with the valence edge raised as spin–orbit coupling raises r²SCAN's. The code is our DFT code, but for the channel's lattice and spin–orbit shift and the glass's ε∞, which are VASP's.", "check_against_measurements": {"summary": "This method failed its check, against internal photoemission from one group on 12 channels and photoemission from seven groups on silicon. Between channels, a change in the insulator's conduction edge over the channel's valence edge was 0.68 eV off (root mean square), where 0.5 was allowed and predicting no change gives 0.70. A change of insulator was 0.69 eV off for electrons, against 0.64, and 0.87 for holes, against 0.92. Without silica, both were about twice as far off as predicting no change. Against internal photoemission, the conduction edges of insulators other than silica lay 0.5 eV too low on silicon, on average, and 0.5 eV too high on germanium. Barriers for holes were 0.7 eV too high on average, and Al₂O₃'s and HfO₂'s on silicon 0.9 to 2.3 eV too high. Nine of the alloy channels weren't compared, SiGe among them. The channel's gap, which the barrier for electrons subtracts, is unchecked, as are the density, the permittivity and the bonds.", "properties": {}}, "caveats": ["The potential feels no long-range field, and it sets where the ions near the interface end up, and so the interface's dipole. Melting eight pairs again in r²SCAN moved their mean barriers by up to 0.7 eV, and the standard errors leave that out.", "A stack has a gap if r²SCAN gives it over 0.3 eV at its one k-point. The others are averaged in, and the mean is unsound if they are the majority.", "By our own rule, a cell is partly crystallised if its cations' strongest Bragg peak is over half a perfect crystal's. Glassy ones have 0.15 to 0.4 of it, and some lie between.", "The hybrid's gaps of these glasses can miss those of real films by about 2 eV either way. Silica's is 9.9 eV against a measured 8.9 (Afanas'ev and Stesmans, 2000)."], "this_stack": {"electron_barrier_ev": 2.403, "hole_barrier_ev": 2.494, "r2scan_gap_at_one_k_point_ev": 1.204}, "mean_of_all_stacks": {"electron_barrier_ev": 2.378, "hole_barrier_ev": 2.516, "percent_with_a_gap": 100.0}, "partly_crystallised": false, "strongest_bragg_peak_of_the_cations": 0.175, "mean_atom_of_the_channel_faces": {"bonds_to_insulator_anions": 2.438, "bonds_to_insulator_cations": 0.25, "bonds_along_the_face": 0.0, "share_with_under_four_bonds": 0.0}, "largest_force_left_ev_angstrom": 0.344, "quench_ps": 14.1, "structure_from_learned_potential": {"lattice_angstrom": [[12.219, 0.0, 0.0], [0.0, 12.219, 0.0], [0.0, 0.0, 31.815]], "sites_fractional": [["In", 0.9714, 0.9787, 0.4612], ["In", 0.1998, 0.1438, 0.5045], ["In", 0.9868, 0.5134, 0.4557], ["In", 0.2433, 0.7965, 0.4935], ["In", 0.4759, 0.9919, 0.4761], ["In", 0.7763, 0.299, 0.485], ["In", 0.4946, 0.5261, 0.475], ["In", 0.7362, 0.8051, 0.504], ["As", 0.1354, 0.3707, 0.4363], ["As", 0.3475, 0.1283, 0.4363], ["As", 0.1272, 0.8647, 0.4275], ["As", 0.3591, 0.6473, 0.433], ["As", 0.6207, 0.3807, 0.4357], ["As", 0.8616, 0.1428, 0.4308], ["As", 0.6238, 0.8741, 0.4376], ["As", 0.8419, 0.6488, 0.4287], ["In", 0.0076, 0.2583, 0.3847], ["In", 0.2489, 0.9985, 0.3824], ["In", 0.9912, 0.7391, 0.3822], ["In", 0.2493, 0.5008, 0.3861], ["In", 0.495, 0.2503, 0.3867], ["In", 0.7464, 0.0012, 0.3849], ["In", 0.4987, 0.7456, 0.3846], ["In", 0.7483, 0.5, 0.3831], ["As", 0.125, 0.125, 0.336], ["As", 0.375, 0.375, 0.336], ["As", 0.125, 0.625, 0.336], ["As", 0.375, 0.875, 0.336], ["As", 0.625, 0.125, 0.336], ["As", 0.875, 0.375, 0.336], ["As", 0.625, 0.625, 0.336], ["As", 0.875, 0.875, 0.336], ["In", 0.0, 0.0, 0.288], ["In", 0.25, 0.25, 0.288], ["In", 0.0, 0.5, 0.288], ["In", 0.25, 0.75, 0.288], ["In", 0.5, 0.0, 0.288], ["In", 0.75, 0.25, 0.288], ["In", 0.5, 0.5, 0.288], ["In", 0.75, 0.75, 0.288], ["As", 0.125, 0.375, 0.24], ["As", 0.375, 0.125, 0.24], ["As", 0.125, 0.875, 0.24], ["As", 0.375, 0.625, 0.24], ["As", 0.625, 0.375, 0.24], ["As", 0.875, 0.125, 0.24], ["As", 0.625, 0.875, 0.24], ["As", 0.875, 0.625, 0.24], ["In", 0.0, 0.25, 0.192], ["In", 0.25, 0.0, 0.192], ["In", 0.0, 0.75, 0.192], ["In", 0.25, 0.5, 0.192], ["In", 0.5, 0.25, 0.192], ["In", 0.75, 0.0, 0.192], ["In", 0.5, 0.75, 0.192], ["In", 0.75, 0.5, 0.192], ["As", 0.125, 0.125, 0.144], ["As", 0.375, 0.375, 0.144], ["As", 0.125, 0.625, 0.144], ["As", 0.375, 0.875, 0.144], ["As", 0.625, 0.125, 0.144], ["As", 0.875, 0.375, 0.144], ["As", 0.625, 0.625, 0.144], ["As", 0.875, 0.875, 0.144], ["In", 0.9977, 0.0023, 0.0945], ["In", 0.2452, 0.2552, 0.0971], ["In", 0.0035, 0.4954, 0.0953], ["In", 0.259, 0.7464, 0.0932], ["In", 0.5013, 0.9946, 0.0976], ["In", 0.7606, 0.2451, 0.0954], ["In", 0.4876, 0.5116, 0.0959], ["In", 0.7542, 0.7492, 0.0975], ["As", 0.1246, 0.3684, 0.0434], ["As", 0.3711, 0.1217, 0.0548], ["As", 0.1427, 0.8927, 0.0479], ["As", 0.3938, 0.6409, 0.0398], ["As", 0.6318, 0.3892, 0.0545], ["As", 0.889, 0.133, 0.0422], ["As", 0.6316, 0.8742, 0.0505], ["As", 0.8889, 0.6371, 0.0489], ["In", 0.0496, 0.2171, 0.9863], ["In", 0.2739, 0.0104, 0.9941], ["In", 0.0361, 0.7507, 0.0043], ["In", 0.2454, 0.5173, 0.0045], ["In", 0.5194, 0.2365, 0.0196], ["In", 0.7372, 0.0179, 0.0038], ["In", 0.5733, 0.7926, 0.9783], ["In", 0.7365, 0.531, 0.0086], ["O", 0.9822, 0.6523, 0.5881], ["Ti", 0.8665, 0.4304, 0.8276], ["O", 0.0307, 0.0552, 0.9616], ["Hf", 0.0882, 0.2488, 0.8418], ["O", 0.571, 0.7305, 0.604], ["O", 0.8265, 0.053, 0.8191], ["O", 0.3155, 0.3836, 0.7329], ["O", 0.7805, 0.8133, 0.6573], ["O", 0.3575, 0.1544, 0.5369], ["O", 0.6101, 0.6603, 0.6973], ["O", 0.8591, 0.2848, 0.863], ["O", 0.1168, 0.5195, 0.6702], ["O", 0.7016, 0.0967, 0.6084], ["O", 0.4196, 0.1498, 0.7405], ["Ti", 0.0923, 0.5851, 0.6182], ["O", 0.9995, 0.6215, 0.5102], ["Ti", 0.0745, 0.9819, 0.9188], ["Hf", 0.7493, 0.428, 0.6316], ["O", 0.726, 0.4896, 0.8016], ["O", 0.6994, 0.9175, 0.9513], ["O", 0.0837, 0.9629, 0.6298], ["Hf", 0.3615, 0.0057, 0.5719], ["O", 0.4703, 0.4608, 0.6835], ["O", 0.5948, 0.4953, 0.6134], ["Ti", 0.8445, 0.1947, 0.5774], ["O", 0.4729, 0.0872, 0.6116], ["Ti", 0.2111, 0.4498, 0.8969], ["Ti", 0.2993, 0.5354, 0.5534], ["O", 0.9672, 0.2541, 0.556], ["O", 0.7082, 0.0881, 0.8916], ["Ti", 0.3424, 0.914, 0.8015], ["O", 0.8261, 0.7676, 0.8069], ["O", 0.3372, 0.3734, 0.5967], ["O", 0.7946, 0.0178, 0.6759], ["O", 0.957, 0.8905, 0.7245], ["O", 0.4592, 0.2638, 0.9575], ["Ti", 0.4727, 0.603, 0.7027], ["Ti", 0.9663, 0.0256, 0.8326], ["Ti", 0.9737, 0.7528, 0.5399], ["O", 0.1357, 0.6298, 0.9743], ["Hf", 0.1224, 0.103, 0.6654], ["O", 0.0907, 0.7221, 0.8601], ["O", 0.2814, 0.0212, 0.6394], ["O", 0.5282, 0.8206, 0.9158], ["Hf", 0.7362, 0.1791, 0.8391], ["O", 0.7753, 0.6036, 0.6256], ["Hf", 0.563, 0.025, 0.7476], ["O", 0.359, 0.9124, 0.5157], ["O", 0.7214, 0.2854, 0.9368], ["O", 0.8897, 0.4237, 0.5008], ["O", 0.9315, 0.5957, 0.8293], ["O", 0.6101, 0.7013, 0.7955], ["O", 0.2416, 0.135, 0.7063], ["O", 0.3992, 0.902, 0.9778], ["O", 0.5815, 0.6102, 0.5192], ["O", 0.2073, 0.2386, 0.8006], ["O", 0.252, 0.7992, 0.7852], ["Hf", 0.9352, 0.7792, 0.8565], ["O", 0.3947, 0.6963, 0.669], ["O", 0.3777, 0.4353, 0.517], ["O", 0.1847, 0.5256, 0.7727], ["O", 0.1032, 0.832, 0.5378], ["O", 0.293, 0.426, 0.9448], ["Ti", 0.2698, 0.1311, 0.7675], ["O", 0.6659, 0.8878, 0.8493], ["O", 0.0606, 0.8174, 0.9393], ["O", 0.2313, 0.1831, 0.9671], ["O", 0.8229, 0.3075, 0.7873], ["Ti", 0.8221, 0.8896, 0.7088], ["Ti", 0.8988, 0.6461, 0.7707], ["O", 0.1769, 0.3081, 0.8921], ["O", 0.485, 0.9098, 0.7812], ["O", 0.7023, 0.9197, 0.7502], ["Hf", 0.5921, 0.1864, 0.925], ["Hf", 0.6566, 0.6124, 0.5729], ["O", 0.395, 0.5915, 0.5904], ["O", 0.3513, 0.8489, 0.6016], ["O", 0.6497, 0.6089, 0.8785], ["Hf", 0.1145, 0.8504, 0.7585], ["O", 0.172, 0.7083, 0.6241], ["Ti", 0.141, 0.6986, 0.9201], ["Ti", 0.8415, 0.3549, 0.9207], ["O", 0.5378, 0.0447, 0.5358], ["O", 0.1183, 0.2344, 0.6311], ["O", 0.9035, 0.8495, 0.4987], ["Ti", 0.6839, 0.8266, 0.7997], ["Ti", 0.6125, 0.5736, 0.8257], ["Hf", 0.0452, 0.9762, 0.5658], ["O", 0.5966, 0.2573, 0.865], ["O", 0.0298, 0.4072, 0.8293], ["O", 0.2804, 0.7323, 0.9178], ["O", 0.6053, 0.1603, 0.708], ["O", 0.1024, 0.5469, 0.8971], ["O", 0.207, 0.9977, 0.7728], ["Hf", 0.1657, 0.4411, 0.7206], ["O", 0.8149, 0.4883, 0.9535], ["Hf", 0.4656, 0.2019, 0.8309], ["Ti", 0.7468, 0.6603, 0.6779], ["O", 0.0423, 0.6916, 0.7722], ["Hf", 0.8973, 0.5278, 0.5517], ["O", 0.5102, 0.0388, 0.907], ["O", 0.1818, 0.8619, 0.7011], ["Hf", 0.7291, 0.1742, 0.6694], ["Ti", 0.7598, 0.6024, 0.9165], ["Ti", 0.3203, 0.2661, 0.9341], ["Ti", 0.3632, 0.3037, 0.5482], ["Hf", 0.4873, 0.377, 0.6269], ["O", 0.2025, 0.0315, 0.5629], ["Hf", 0.3996, 0.0947, 0.6737], ["O", 0.3504, 0.8932, 0.8554], ["O", 0.9284, 0.8566, 0.583], ["O", 0.0677, 0.0978, 0.8724], ["O", 0.9657, 0.3055, 0.9428], ["O", 0.799, 0.6707, 0.5416], ["Ti", 0.4299, 0.722, 0.6144], ["Ti", 0.5832, 0.1405, 0.5733], ["Hf", 0.2096, 0.8591, 0.6425], ["O", 0.4801, 0.516, 0.8277], ["Ti", 0.6278, 0.9463, 0.9014], ["O", 0.7544, 0.46, 0.5675], ["Ti", 0.7557, 0.4091, 0.7442], ["O", 0.8558, 0.7084, 0.9032], ["O", 0.5128, 0.2809, 0.5701], ["O", 0.7643, 0.4929, 0.6919], ["O", 0.2244, 0.9689, 0.9291], ["O", 0.1987, 0.2931, 0.5386], ["Hf", 0.0885, 0.3327, 0.5842], ["O", 0.8199, 0.4766, 0.8791], ["O", 0.0571, 0.3329, 0.7324], ["O", 0.1655, 0.4956, 0.5791], ["O", 0.8254, 0.7104, 0.7251], ["O", 0.0491, 0.0633, 0.5101], ["O", 0.8962, 0.5014, 0.7593], ["O", 0.9982, 0.1209, 0.7033], ["O", 0.615, 0.3787, 0.7423], ["O", 0.2644, 0.6488, 0.5241], ["O", 0.602, 0.1298, 0.8003], ["O", 0.3644, 0.0805, 0.8108], ["O", 0.4266, 0.2586, 0.6669], ["Hf", 0.9455, 0.2281, 0.7445], ["O", 0.3768, 0.2258, 0.8839], ["O", 0.7099, 0.8857, 0.5611], ["O", 0.8106, 0.2761, 0.7103], ["Hf", 0.3696, 0.8724, 0.9165], ["O", 0.9723, 0.4481, 0.6005], ["O", 0.675, 0.6504, 0.9655], ["Hf", 0.4732, 0.309, 0.7256], ["O", 0.2562, 0.4977, 0.8452], ["O", 0.6191, 0.1297, 0.9851], ["Hf", 0.7942, 0.9308, 0.6083], ["O", 0.9038, 0.057, 0.5868], ["O", 0.7294, 0.2117, 0.5399], ["O", 0.4855, 0.9752, 0.6959], ["O", 0.9476, 0.9307, 0.8823], ["Hf", 0.3526, 0.475, 0.7918], ["O", 0.8303, 0.2746, 0.6257], ["O", 0.4102, 0.5877, 0.7526], ["O", 0.4339, 0.3243, 0.7922], ["O", 0.6352, 0.3085, 0.6456], ["O", 0.0021, 0.1576, 0.7984], ["Hf", 0.0964, 0.5741, 0.8256], ["O", 0.0134, 0.9024, 0.8077]]}, "structure_after_r2scan": {"lattice_angstrom": [[12.219, 0.0, 0.0], [0.0, 12.219, 0.0], [0.0, 0.0, 31.815]], "sites_fractional": [["In", 0.9796, 0.9664, 0.4622], ["In", 0.2088, 0.118, 0.5031], ["In", 0.9887, 0.5059, 0.4539], ["In", 0.2663, 0.7773, 0.4979], ["In", 0.4821, 0.9905, 0.4761], ["In", 0.7828, 0.2852, 0.4856], ["In", 0.4965, 0.5063, 0.4724], ["In", 0.7477, 0.788, 0.5025], ["As", 0.1389, 0.366, 0.4363], ["As", 0.35, 0.1209, 0.4349], ["As", 0.1364, 0.8527, 0.4297], ["As", 0.3606, 0.6383, 0.4356], ["As", 0.6263, 0.367, 0.4346], ["As", 0.8695, 0.1324, 0.4321], ["As", 0.6283, 0.8692, 0.4383], ["As", 0.8432, 0.6431, 0.4292], ["In", 0.0084, 0.2567, 0.3852], ["In", 0.2445, 0.9928, 0.3826], ["In", 0.9916, 0.7394, 0.3831], ["In", 0.2451, 0.4976, 0.3857], ["In", 0.4935, 0.2458, 0.386], ["In", 0.7464, 0.9997, 0.3855], ["In", 0.4981, 0.7463, 0.3862], ["In", 0.7466, 0.4975, 0.3832], ["As", 0.125, 0.125, 0.336], ["As", 0.375, 0.375, 0.336], ["As", 0.125, 0.625, 0.336], ["As", 0.375, 0.875, 0.336], ["As", 0.625, 0.125, 0.336], ["As", 0.875, 0.375, 0.336], ["As", 0.625, 0.625, 0.336], ["As", 0.875, 0.875, 0.336], ["In", 0.0, 0.0, 0.288], ["In", 0.25, 0.25, 0.288], ["In", 0.0, 0.5, 0.288], ["In", 0.25, 0.75, 0.288], ["In", 0.5, 0.0, 0.288], ["In", 0.75, 0.25, 0.288], ["In", 0.5, 0.5, 0.288], ["In", 0.75, 0.75, 0.288], ["As", 0.125, 0.375, 0.24], ["As", 0.375, 0.125, 0.24], ["As", 0.125, 0.875, 0.24], ["As", 0.375, 0.625, 0.24], ["As", 0.625, 0.375, 0.24], ["As", 0.875, 0.125, 0.24], ["As", 0.625, 0.875, 0.24], ["As", 0.875, 0.625, 0.24], ["In", 0.0, 0.25, 0.192], ["In", 0.25, 0.0, 0.192], ["In", 0.0, 0.75, 0.192], ["In", 0.25, 0.5, 0.192], ["In", 0.5, 0.25, 0.192], ["In", 0.75, 0.0, 0.192], ["In", 0.5, 0.75, 0.192], ["In", 0.75, 0.5, 0.192], ["As", 0.125, 0.125, 0.144], ["As", 0.375, 0.375, 0.144], ["As", 0.125, 0.625, 0.144], ["As", 0.375, 0.875, 0.144], ["As", 0.625, 0.125, 0.144], ["As", 0.875, 0.375, 0.144], ["As", 0.625, 0.625, 0.144], ["As", 0.875, 0.875, 0.144], ["In", 0.0, 0.9993, 0.0947], ["In", 0.2454, 0.2548, 0.0956], ["In", 0.004, 0.4949, 0.094], ["In", 0.2582, 0.747, 0.0925], ["In", 0.4991, 0.9973, 0.0971], ["In", 0.7537, 0.2494, 0.0961], ["In", 0.4869, 0.5111, 0.0953], ["In", 0.7534, 0.7506, 0.0967], ["As", 0.1212, 0.365, 0.0408], ["As", 0.3753, 0.1257, 0.0521], ["As", 0.1457, 0.8958, 0.0465], ["As", 0.3921, 0.64, 0.0388], ["As", 0.6275, 0.3871, 0.0524], ["As", 0.8697, 0.1204, 0.0446], ["As", 0.6219, 0.8693, 0.0498], ["As", 0.8894, 0.6389, 0.0476], ["In", 0.0072, 0.2172, 0.9925], ["In", 0.2808, 0.0089, 0.9919], ["In", 0.0348, 0.7559, 0.0029], ["In", 0.2434, 0.5164, 0.0021], ["In", 0.5194, 0.2399, 0.0117], ["In", 0.7165, 0.0163, 0.0011], ["In", 0.5625, 0.7867, 0.9768], ["In", 0.7329, 0.5337, 0.0093], ["O", 0.9872, 0.6361, 0.5867], ["Ti", 0.8615, 0.4228, 0.8274], ["O", 0.0432, 0.0652, 0.9618], ["Hf", 0.1144, 0.2409, 0.8367], ["O", 0.5575, 0.7037, 0.5931], ["O", 0.8385, 0.055, 0.8166], ["O", 0.2999, 0.4003, 0.7306], ["O", 0.7843, 0.7976, 0.6564], ["O", 0.3725, 0.1344, 0.5331], ["O", 0.6049, 0.6539, 0.6889], ["O", 0.8447, 0.2853, 0.8615], ["O", 0.1064, 0.521, 0.6707], ["O", 0.716, 0.075, 0.6065], ["O", 0.436, 0.1781, 0.7453], ["Ti", 0.0977, 0.5742, 0.6164], ["O", 0.0146, 0.6045, 0.5098], ["Ti", 0.0801, 0.9878, 0.9187], ["Hf", 0.7524, 0.4057, 0.6322], ["O", 0.7093, 0.446, 0.807], ["O", 0.6946, 0.9104, 0.9495], ["O", 0.1116, 0.9393, 0.6301], ["Hf", 0.372, 0.995, 0.5735], ["O", 0.4677, 0.461, 0.6784], ["O", 0.6068, 0.473, 0.612], ["Ti", 0.8597, 0.1763, 0.5783], ["O", 0.4885, 0.0775, 0.6114], ["Ti", 0.2119, 0.4515, 0.8959], ["Ti", 0.3185, 0.5087, 0.5585], ["O", 0.9795, 0.2386, 0.5563], ["O", 0.6922, 0.0798, 0.8853], ["Ti", 0.3557, 0.88, 0.7962], ["O", 0.836, 0.7675, 0.8057], ["O", 0.3342, 0.3423, 0.5933], ["O", 0.8102, 0.001, 0.6752], ["O", 0.96, 0.8723, 0.7256], ["O", 0.4648, 0.2802, 0.9511], ["Ti", 0.4633, 0.6079, 0.6915], ["Ti", 0.977, 0.0268, 0.8314], ["Ti", 0.9871, 0.7375, 0.5378], ["O", 0.1362, 0.6345, 0.9742], ["Hf", 0.1442, 0.0809, 0.6639], ["O", 0.0812, 0.7203, 0.8606], ["O", 0.3082, 0.0016, 0.6406], ["O", 0.5271, 0.8084, 0.9123], ["Hf", 0.7372, 0.1756, 0.8348], ["O", 0.78, 0.5865, 0.6257], ["Hf", 0.556, 0.01, 0.7535], ["O", 0.3698, 0.9072, 0.5151], ["O", 0.698, 0.2804, 0.9295], ["O", 0.8961, 0.4101, 0.4985], ["O", 0.9263, 0.5813, 0.8293], ["O", 0.6494, 0.6692, 0.7924], ["O", 0.2624, 0.1233, 0.7053], ["O", 0.4003, 0.8917, 0.9752], ["O", 0.5861, 0.5736, 0.5192], ["O", 0.2468, 0.2058, 0.8013], ["O", 0.2597, 0.7701, 0.7828], ["Hf", 0.9295, 0.7846, 0.858], ["O", 0.3826, 0.7048, 0.6575], ["O", 0.3826, 0.4204, 0.5159], ["O", 0.1763, 0.5309, 0.774], ["O", 0.1185, 0.8126, 0.537], ["O", 0.291, 0.4285, 0.9434], ["Ti", 0.2944, 0.1009, 0.763], ["O", 0.6819, 0.8682, 0.8503], ["O", 0.061, 0.8232, 0.9392], ["O", 0.2661, 0.1718, 0.9608], ["O", 0.8307, 0.2888, 0.7844], ["Ti", 0.8254, 0.8739, 0.7088], ["Ti", 0.89, 0.6462, 0.7733], ["O", 0.1995, 0.3036, 0.8873], ["O", 0.5211, 0.8649, 0.787], ["O", 0.7045, 0.9082, 0.7496], ["Hf", 0.5677, 0.1796, 0.9141], ["Hf", 0.667, 0.5886, 0.5703], ["O", 0.4073, 0.5347, 0.6021], ["O", 0.3569, 0.8368, 0.5945], ["O", 0.6409, 0.5977, 0.8802], ["Hf", 0.118, 0.8352, 0.7593], ["O", 0.1779, 0.6978, 0.6217], ["Ti", 0.141, 0.7024, 0.9196], ["Ti", 0.8213, 0.3502, 0.9189], ["O", 0.5596, 0.0386, 0.5337], ["O", 0.1323, 0.2101, 0.6284], ["O", 0.9149, 0.8309, 0.4978], ["Ti", 0.67, 0.8151, 0.798], ["Ti", 0.6146, 0.556, 0.8272], ["Hf", 0.0615, 0.9562, 0.5685], ["O", 0.5929, 0.2542, 0.855], ["O", 0.0396, 0.3941, 0.8298], ["O", 0.2779, 0.7374, 0.9149], ["O", 0.5948, 0.0884, 0.6954], ["O", 0.1004, 0.545, 0.898], ["O", 0.2254, 0.9717, 0.7741], ["Hf", 0.1484, 0.447, 0.7223], ["O", 0.8002, 0.4825, 0.9534], ["Hf", 0.466, 0.2076, 0.8186], ["Ti", 0.7482, 0.6436, 0.6765], ["O", 0.0357, 0.6844, 0.7736], ["Hf", 0.9093, 0.5086, 0.5506], ["O", 0.4983, 0.0162, 0.9041], ["O", 0.1868, 0.8471, 0.7029], ["Hf", 0.7278, 0.148, 0.6668], ["Ti", 0.7543, 0.5989, 0.9165], ["Ti", 0.3269, 0.2628, 0.9272], ["Ti", 0.3703, 0.2813, 0.5438], ["Hf", 0.4873, 0.3657, 0.6233], ["O", 0.2145, 0.0256, 0.5643], ["Hf", 0.4249, 0.0883, 0.6741], ["O", 0.3439, 0.8799, 0.8497], ["O", 0.9413, 0.8386, 0.582], ["O", 0.0778, 0.1021, 0.8709], ["O", 0.9421, 0.2971, 0.9432], ["O", 0.8054, 0.6482, 0.5397], ["Ti", 0.4165, 0.6962, 0.5974], ["Ti", 0.6005, 0.1331, 0.5712], ["Hf", 0.2422, 0.8329, 0.6468], ["O", 0.47, 0.552, 0.8246], ["Ti", 0.6285, 0.9347, 0.899], ["O", 0.7695, 0.44, 0.5684], ["Ti", 0.7541, 0.3869, 0.7446], ["O", 0.8496, 0.7071, 0.9027], ["O", 0.5193, 0.2702, 0.5669], ["O", 0.7645, 0.4727, 0.6917], ["O", 0.2283, 0.9686, 0.9261], ["O", 0.2067, 0.2712, 0.5342], ["Hf", 0.1068, 0.3136, 0.5826], ["O", 0.8177, 0.4759, 0.8793], ["O", 0.0472, 0.329, 0.7324], ["O", 0.1789, 0.4838, 0.5781], ["O", 0.8245, 0.6966, 0.7237], ["O", 0.0576, 0.0418, 0.5124], ["O", 0.8695, 0.4936, 0.764], ["O", 0.023, 0.1052, 0.7028], ["O", 0.6115, 0.3589, 0.7383], ["O", 0.3256, 0.6541, 0.5437], ["O", 0.6121, 0.1295, 0.7933], ["O", 0.4112, 0.0462, 0.7991], ["O", 0.4292, 0.2555, 0.6678], ["Hf", 0.9501, 0.2083, 0.7414], ["O", 0.4021, 0.2055, 0.8792], ["O", 0.7223, 0.864, 0.5607], ["O", 0.8058, 0.2461, 0.7097], ["Hf", 0.3775, 0.879, 0.9121], ["O", 0.9923, 0.4306, 0.5976], ["O", 0.6708, 0.6502, 0.9657], ["Hf", 0.4539, 0.334, 0.7241], ["O", 0.2569, 0.506, 0.8453], ["O", 0.6023, 0.1223, 0.9764], ["Hf", 0.8071, 0.912, 0.6072], ["O", 0.9215, 0.0393, 0.589], ["O", 0.7415, 0.1986, 0.5413], ["O", 0.4281, 0.969, 0.7179], ["O", 0.9527, 0.9371, 0.8818], ["Hf", 0.3478, 0.5006, 0.7897], ["O", 0.838, 0.2546, 0.6262], ["O", 0.411, 0.5949, 0.743], ["O", 0.429, 0.3548, 0.792], ["O", 0.6361, 0.2838, 0.6427], ["O", 0.0219, 0.1536, 0.7954], ["Hf", 0.0892, 0.5695, 0.828], ["O", 0.0254, 0.9036, 0.8074]]}, "definitions": "The barrier for holes is the channel's valence edge less the insulator's, and that for electrons is the insulator's conduction edge less the channel's. By our own rule, the glass's valence edge passes over one filled level for every 20 anions, which in oxides usually puts it 0.2 to 0.7 eV under the highest, and with nitrogen can put it further. Its conduction edge passes over up to as many empty levels that are spread over fewer than ten atoms.", "run_times": ["r²SCAN and HSE06 on the channel's crystal in our DFT code (8 atoms): 52 s on 16 vCPUs (AMD EPYC).", "melt, quench and vibrations of the glass with PET-MAD, 6 runs (102 atoms): 2,140 to 2,190 s each on 4 vCPUs (AMD EPYC).", "r²SCAN relaxation of the glass in our DFT code, 6 runs (102 atoms): 198 to 529 s each on 16 vCPUs (AMD EPYC, Intel Xeon).", "levels of the glass in our DFT code, once with HSE06 and twice with dielectric-dependent PBE0, 6 runs (102 atoms): 435 to 1,007 s each on 16 vCPUs (AMD EPYC, Intel Xeon).", "melt and quench of the insulator on the channel with PET-MAD, 10 runs (250 atoms): 838 to 1,617 s each on 16 vCPUs (AMD EPYC, Intel Xeon).", "r²SCAN relaxation of the stack in our DFT code, 10 runs (250 atoms): 435 to 1,362 s each on 16 vCPUs (AMD EPYC, Intel Xeon)."]}